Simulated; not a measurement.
{"formula": "SrScPd", "space_group": "P4/nmm", "property": "plasma frequency and Fermi velocity", "method": {"name": "r²SCAN", "program": "The DFT code and BoltzTraP2 26.3.1", "known_error": "In our tests on 28 metals, its plasma frequencies missed the measured ones by 13% in the median and were mostly too high, most of all in the magnets Fe and FeSn, at 1.7 and 2.6 times the measured."}, "notes": ["BoltzTraP2 interpolated the bands from 792 irreducible k-points. The sums over the Fermi surface are at 300 K, without spin–orbit coupling. The plasma frequency is Drude's, unscreened. All electrons are taken to have one mean free path λ, which isn't calculated. Correlations that make electrons heavier are left out."], "values": {"plasma_frequency_eV": 3.0, "rms_fermi_velocity_1e5_m_per_s": 3.31, "resistivity_times_mean_free_path_1e-16_ohm_m2": 19.5, "lowest_plasma_frequency_eV": 1.89, "highest_plasma_frequency_eV": 3.42, "resistivity_times_mean_free_path_along_best_axis_1e-16_ohm_m2": 15.3, "resistivity_times_mean_free_path_along_worst_axis_1e-16_ohm_m2": 43.5}, "structure": {"origin_choice": 2, "cell": {"a": 4.544, "c": 8.14}, "sites": [["Sr", "2c", 0.25, 0.25, 0.3511], ["Sc", "2a", 0.75, 0.25, 0], ["Pd", "2c", 0.25, 0.25, 0.8115]], "relaxed_in": "r²SCAN", "starting_structure": "a calculated one from the Alexandria database"}, "ground_state": {"method": "r²SCAN", "program": "dft", "energy_above_hull_meV_per_atom": 68, "magnetic_order": "none"}, "notes_on_the_results": {"notes": ["The plasma frequency is 3.42 eV in the ab plane and 1.89 along c, with a root mean square of 3.00. On their own k-mesh, these sums have 0.88 states per eV and atom at the Fermi level.", "The resistivity times λ is 15.3 × 10⁻¹⁶ Ω m² in the ab plane and 43.5 along c, with a harmonic mean of 19.5."]}, "run_times": {"this_property": ["r²SCAN single point with band energies, 2 runs (6 atoms, 294 k-points): 10 s (bands at 54 k-points) and 15 s (bands at 126 k-points) on 4 vCPUs.", "r²SCAN single point with band energies, 5 runs (6 atoms, 294 k-points): from 8 s to 12 s (both of those: bands at 320 k-points) on 16 vCPUs (AMD EPYC), summing to 47 s.", "BoltzTraP2, band interpolation and Boltzmann transport, 4 runs (6 atoms, 5 bands): from 3 s (54 irreducible k-points) to 7 s (792 irreducible k-points) on 4 vCPUs (AMD EPYC), summing to 16 s.", "Together these used 15 vCPU-minutes."]}}